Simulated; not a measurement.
{"formula": "SnTa2O6", "space_group": "C2/c", "property": "electronic permittivity and Born charges", "method": {"name": "HSE06 perturbation theory, with the ions held, on the structure from r²SCAN", "program": "dft", "known_error": "In our tests of HSE06 on 19 crystals without moments, the electronic permittivity was typically 2% from the measured one, and at worst 35% too low."}, "notes": ["The indices and the reflectance, at normal incidence, hold well below the gap and above the vibrations, and the polarisability is by Clausius and Mossotti's relation. A single permittivity is a mean over directions, and the single index and the reflectance follow from the mean electronic permittivity. The principal indices are listed lowest first, and the birefringence is their spread.", "Tensors have x along a and y in the plane of a and b, and a Born tensor is that of the atom at its site's listed position, with a row for each direction of the field. An element's sites are numbered in the structure's order.", "The structure's stability wasn't tested in HSE06.", "The values leave out spin–orbit coupling.", "The remaining notes are on the crystal's structure and ground state.", "The gap in r²SCAN is typically 20 to 30% too narrow, by our tests."], "structure": {"cell": {"a": 17.264, "b": 4.87, "c": 5.556, "beta": 91.38}, "sites": [["Sn", "4e", 0, 0.2289, 0.25], ["Ta", "8f", 0.1699, 0.2434, 0.6635], ["O", "8f", 0.073, 0.08, 0.5945], ["O", "8f", 0.1442, 0.4594, 0.9279], ["O", "8f", 0.2188, 0.062, 0.3515]], "relaxed_in": "r²SCAN", "starting_structure": "a calculated one from the Materials Project"}, "values": {"electronic_permittivity": 5.21, "refractive_index": 2.28, "principal_refractive_indices": [2.214, 2.247, 2.381], "birefringence": 0.167, "reflectance_below_the_gap": 0.153, "electronic_polarisability_Å3_per_formula_unit": 16.3, "electronic_permittivity_tensor": [[5.21, 0, 0.38], [0, 5.05, 0], [0.38, 0, 5.37]], "born_charges_e": [{"site": "Sn", "mean": 3.47, "tensor": [[3.77, 0, 0.42], [0, 3.29, 0], [0.34, 0, 3.36]]}, {"site": "Ta", "mean": 7.18, "tensor": [[6.76, 0.1, 0.54], [-0.26, 7.32, 0.32], [0.64, -0.41, 7.44]]}, {"site": "O1", "mean": -2.91, "tensor": [[-3.95, -1.4, -0.69], [-1.51, -2.54, 0.27], [-0.77, 0.67, -2.24]]}, {"site": "O2", "mean": -2.97, "tensor": [[-1.56, 0.07, 0.02], [0.29, -3.31, -2.11], [0.28, -2.39, -4.03]]}, {"site": "O3", "mean": -3.04, "tensor": [[-3.14, -1.21, -0.08], [-0.86, -3.12, -1.44], [-0.32, -1.35, -2.85]]}]}, "measured": ["Measured: refractive index 2.499 (at 589 nm, greatest principal value).", "Measured: refractive index 2.418 (at 589 nm, middle principal value).", "Measured: refractive index 2.388 (at 589 nm, least principal value)."], "ground_state": {"method": "r²SCAN", "program": "dft", "energy_above_hull_meV_per_atom": 0, "magnetic_order": "none"}, "notes_on_the_results": {"notes": ["The field's k-mesh was a little too coarse. So the response is corrected by two thirds of the change that r²SCAN shows from that mesh to a converged one, since HSE06's electronic permittivity changed by about that share in our tests. Uncorrected, its mean is 5.16.", "The remaining notes are on the crystal's structure and ground state.", "The crystal's relaxation began in space group Cc with 18 atoms in the primitive cell, and ended within 0.03 Å of the higher symmetry of space group C2/c."]}, "run_times": {"this_property": ["HSE06 single point (18 atoms, 25 k-points): 40 s on 16 vCPUs (Intel Xeon).", "HSE06 DFPT permittivity and Born charges with their ground state (18 atoms, 25 k-points): 9.1 min on 16 vCPUs (Intel Xeon).", "r²SCAN DFPT permittivity and Born charges with their ground state, 2 runs (18 atoms): 48 s (25 k-points) and 8.4 min (72 k-points, 576-point k-mesh for the field's response in a reduced basis) on 16 vCPUs (Intel Xeon).", "Together these used 5.0 vCPU-hours."]}}